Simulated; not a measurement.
{"formula": "KY(NH2)4", "space_group": "C2/c", "property": "lattice thermal conductivity", "of": {"temperature_K": 300}, "method": {"name": "harmonic phonons by finite displacements in r²SCAN", "program": "Our DFT code for the forces and phonopy 4.13 for the interpolation, with our own scripts for the force constants and sums", "known_error": "In our tests of r²SCAN, 11 of 136 crystals with a measured structure had an imaginary mode, and in 7 crystals whose lowest mode was at 20i to 73i cm⁻¹, VASP's lay within 9 cm⁻¹ of it."}, "notes": ["The remaining notes are on the crystal's structure and ground state.", "The gap in r²SCAN is typically 20 to 30% too narrow, by our tests."], "values": {"conductivity_W_per_m_K": null}, "structure": {"cell": {"a": 7.233, "b": 16.556, "c": 5.931, "beta": 120.32}, "sites": [["K", "4e", 0, 0.1945, 0.25], ["Y", "4e", 0, 0.434, 0.25], ["N", "8f", 0.2137, 0.4544, 0.7115], ["N", "8f", 0.2115, 0.3349, 0.2036], ["H", "8f", 0.1355, 0.0224, 0.2051], ["H", "8f", 0.1406, 0.1483, 0.7607], ["H", "8f", 0.1488, 0.3059, 0.0282], ["H", "8f", 0.216, 0.416, 0.8477]], "relaxed_in": "r²SCAN", "starting_structure": "a calculated one from the Materials Project"}, "ground_state": {"method": "r²SCAN", "program": "our DFT code", "energy_above_hull_meV_per_atom": 0, "magnetic_order": "none"}, "notes_on_the_results": {"notes": ["No conductivity was calculated, since the Boltzmann equation needs every phonon to be real.", "There are imaginary modes at 6 of the 6 wavevectors that were calculated. The lowest calculated mode is 98i cm⁻¹ at Γ. It has 50% of its kinetic energy on H, 23% on N, 16% on K and 11% on Y. H moves furthest. So the crystal would distort at 0 K, unless zero-point motion prevents it. Heat can make such a structure stable, which harmonic phonons can't show."]}, "run_times": {"this_property": ["Our DFT code, r²SCAN single point (28 atoms, 48 k-points): 17 s on 4 vCPUs (AMD EPYC).", "Our DFT code, r²SCAN single point, 194 runs: from 6 s (28 atoms, 48 k-points) to 18 s (56 atoms, 24 k-points) on 16 vCPUs (AMD EPYC), summing to 42 min.", "Our DFT code, r²SCAN DFPT permittivity and Born charges with their ground state (28 atoms, 40 k-points, further k-points of its own for the field's response): 15 s on 16 vCPUs (AMD EPYC).", "phonopy, phonon spectrum and thermal properties from given force constants (28 atoms): 15 s on 4 vCPUs (AMD EPYC).", "phonopy, phonon density of states from given force constants (28 atoms): 6 s on 4 vCPUs (AMD EPYC).", "Together these used 11 vCPU-hours."]}}